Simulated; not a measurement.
{"property": "core-level binding energies and their shifts (XPS)", "surface": "TiN(111), with a full layer of O in the places of the next N, and H on one O in three", "species": "NEt3 (triethylamine), after a reaction on the surface. It has become C6H16N (with H from the slab, with no bond to the surface). Within the slab 1 O–H bond opened.", "structure_from": "r²SCAN+rVV10 in our DFT code relaxed it, after a search with a learned potential. That search was for the whole adsorbate and met this product on the way, so other products may lie lower, and the barrier to it wasn't calculated. In that functional it lies at -1.35 eV from the clean slab and the free adsorbate.", "series": ["Core levels of the products of the adsorption of NEt3 on the metals, nitrides and oxides that meet in selective deposition, changing the surface", "Core levels of the products of the adsorption of NEt3 on TiN(111), changing how the surface is ended"], "slab": "The slab was cut from the bulk crystal, with 7 atomic layers, of which 4 are Ti. The lowest 3 are held at the bulk's places. A held layer of O covers its back. Here its cell has 48 Ti, 37 N, 24 O, 19 H and 6 C in all, on 0.93 nm², which makes 1.08 of the added species per nm². The full, ordered layer is an idealised ending.", "definition": "A binding energy is the energy that takes one electron out of that atom's core shell, with the other electrons relaxed and the nuclei held, as in the main line of an X-ray photoelectron spectrum (XPS). It counts from the Fermi level. For a shift from a gas, the clean face's work function is added. A shift is this line less the other, so that a positive one is a higher binding energy. Its initial-state part is the change in the depth of the shell's Kohn–Sham level without a hole, and its final-state part is the rest, which is negative where the hole is better screened. Satellites, multiplets and vibrations are left out.", "method": "Plane-wave PAW DFT in VASP 6.6.1, in r²SCAN, RPBE and PBEsol, all on that one structure, with a cutoff of 450 eV, real-space projectors, Gaussian smearing of 0.15 eV, a shifted 3×3 mesh, and the Coulomb kernel cut off across the vacuum. The PAW files are Ti_sv, N_GW, O, H and C. Each energy is the difference of two self-consistent total energies, with and without the hole (ΔSCF). The hole is spherical and has no spin, and the rest of the core is frozen. The runs have no spin. The electron goes to the Fermi level. Our own classical correction, for a charge and its mirror image with the calculated dipole, takes out the repulsion of the hole's periodic images. Charges are Bader's, from critic2, and count the hole's own. They're only a rough guide to a shift, since a hole makes its atom's basin swell, and the border between two atoms of one element moves easily. So a species' gain of Bader electrons overstates what the hole draws from the slab, most of all where its atom is bonded to the surface. A bond here is a distance within about 0.4 Å of the sum of two covalent radii.", "scale": "The calculation gives only differences, so each functional is made to match one measured line of each element, which no shift depends on: N 1s at 405.52 eV in NH3 gas (as given by Jana and Herbert, 2023); C 1s at 290.84 eV in CH4 gas (as given by Wang and Chong, 2025); O 1s at 539.9 eV in H2O gas (as given by Ozaki et al., 2016); Ti 2p3/2 at 453.8 eV from the Fermi level in titanium (as given by the X-Ray Data Booklet).", "known_errors": "Our lab check was on faces of metals, clean and with atoms or small molecules. r²SCAN missed 19 measured shifts of the substrate's own top atoms by 0.07 eV on average, or 20% of their mean size (RPBE by 0.06 eV and PBEsol by 0.06 eV), and by 0.1 at most, and had the right sign in 15 of the 15 of 0.2 eV or more. It missed 34 binding energies by 0.20 eV on average, or 0.05% (RPBE by 0.26 eV and PBEsol by 0.27 eV), and by 0.7 at most. In a change of those from one species or surface to another it missed by 0.29 eV, or 23% of the changes' mean size. That met our own marks. It had no case like this one, with such a species on this sort of substrate, so these values' errors may be larger. The scale of Ti is set in a metallic crystal, and carries over to other materials less well. On such scales r²SCAN's binding energies of gases were off from measurements by -0.1 to +0.1 eV for Sn, -1.2 to -0.3 eV for Ti, -1.1 to -0.3 eV for Cr, +0.3 to +0.4 eV for Fe and +0.2 to +0.9 eV for Co (at most 0.3%), and no other element was tested. A distance between such a line and another element's has that error too, and shifts between like compounds should be surer. On the molecules by which we chose the PAW files, r²SCAN's shifts differed on average from those of all-electron PySCF, whose whole core relaxes, by 0.04 eV for N (1%; 8 molecules; 0.02 eV in the final-state part alone), 0.05 eV for C (1%; 10 molecules; 0.03 eV in the final-state part alone), 0.03 eV for O (2%; 8 molecules; 0.05 eV in the final-state part alone) and 0.09 eV for Ti (3%; 3 molecules; 0.10 eV in the final-state part alone). In tests on Al, Cu or Ru, a line moved by 0.02 eV on average and 0.07 at most with the holes twice as far apart, at the same coverage (6 holes, in PBEsol); by 0.01 eV on average and 0.02 at most with a finer k-mesh (6 holes, in PBEsol); by 0.04 eV on average and 0.14 at most with a cutoff of 600 eV and exact projectors (6 holes, in r²SCAN). At the top of a tall species the holes' distance moved one by 0.11 eV. No thicker slab of a metal was tested. No shift of a surface species from a free molecule was checked against measurements, and such a one also has the error of the face's vacuum level. The lines are for this coverage, and include the field of the species in the other cells. In three PBEsol tests outside metals, a quarter of the coverage moved a line by 0.14 to 0.37 eV, or 14 to 27% of the species' change to the vacuum level. A line also depends on its structure: bonds 0.02 Å shorter moved one molecule's Hf 4f by 0.22 eV.", "substrate": {"about": "Its own lines are of a hole in a supercell of 128 atoms of the bulk crystal, at the slab's calculated lattice. The scales' crystals have lattices of their own, so even a pure metal's line can differ a little from the one that sets its scale.", "binding_energy_eV": {"Ti 2p3/2": {"r²SCAN": 454.73, "RPBE": 454.75, "PBEsol": 454.76}, "N 1s": {"r²SCAN": 397.22, "RPBE": 397.22, "PBEsol": 397.43}}, "clean_face's_work_function_eV": {"r²SCAN": 3.48, "RPBE": 3.35, "PBEsol": 3.56}, "work_function_with_the_species_in_r²SCAN_eV": 1.98}, "lines": [{"line": "N 1s", "atom": "N1", "which_is": "N in C6H16N (which has no bond to the surface), bonded to H and 3 C", "atoms_like_it_with_itself": 1, "bond_lengths_ang": {"H": [1.1], "C": [1.5, 1.5, 1.5]}, "hydrogen_bonds": ["donated to O, 1.47 Å from the H"], "height_over_the_clean_face's_outermost_heavy_atom_ang": 2.5, "doubt": "With a hole in every cell the work function is under 2 eV, so the species probably draws too many electrons. In one such test, putting the holes twice as far apart cut those by 30%, and the line by 0.11 eV. The hole draws much of an electron from the slab, although its species has no bond to the surface. That state may be weak in a spectrum, whose main line would then lie higher.", "binding_energy_eV": {"r²SCAN": 402.78, "RPBE": 402.65, "PBEsol": 402.71}, "shifts": [{"from": "the substrate's own line", "eV": {"r²SCAN": 5.56, "RPBE": 5.43, "PBEsol": 5.27}, "initial-state_part_in_r²SCAN_eV": 3.26, "final-state_part_in_r²SCAN_eV": 2.3}, {"from": "free NEt3's N bonded to 3 C", "eV": {"r²SCAN": 2.09, "RPBE": 1.85, "PBEsol": 1.93}, "initial-state_part_in_r²SCAN_eV": 3.5, "final-state_part_in_r²SCAN_eV": -1.41}], "in_r²SCAN": {"bader_charge_without_and_with_the_hole_e": [-1.14, -1.16], "species'_gain_of_bader_electrons_with_the_hole": 0.49, "correction_for_the_hole's_images_already_included_eV": -0.01}}, {"line": "C 1s", "atom": "C2", "which_is": "C in C6H16N (which has no bond to the surface), bonded to 2 H, N and C", "atoms_like_it_with_itself": 3, "bond_lengths_ang": {"H": [1.09, 1.09], "N": [1.5], "C": [1.52]}, "height_over_the_clean_face's_outermost_heavy_atom_ang": 2.9, "doubt": "With a hole in every cell the work function is under 2 eV, so the species probably draws too many electrons. In one such test, putting the holes twice as far apart cut those by 30%, and the line by 0.11 eV. The hole draws much of an electron from the slab, although its species has no bond to the surface. That state may be weak in a spectrum, whose main line would then lie higher.", "binding_energy_eV": {"r²SCAN": 287.89, "RPBE": 287.71, "PBEsol": 287.73}, "shifts": [{"from": "free NEt3's C bonded to 2 H, N and C", "eV": {"r²SCAN": 0.32, "RPBE": 0.07, "PBEsol": 0.19}, "initial-state_part_in_r²SCAN_eV": 1.78, "final-state_part_in_r²SCAN_eV": -1.46}], "in_r²SCAN": {"bader_charge_without_and_with_the_hole_e": [0.26, -0.79], "species'_gain_of_bader_electrons_with_the_hole": 0.6, "correction_for_the_hole's_images_already_included_eV": 0.0}}, {"line": "C 1s", "atom": "C3", "which_is": "C in C6H16N (which has no bond to the surface), bonded to 3 H and C", "atoms_like_it_with_itself": 3, "bond_lengths_ang": {"H": [1.09, 1.09, 1.09], "C": [1.52]}, "height_over_the_clean_face's_outermost_heavy_atom_ang": 2.8, "doubt": "With a hole in every cell the work function is under 2 eV, so the species probably draws too many electrons. In one such test, putting the holes twice as far apart cut those by 30%, and the line by 0.11 eV. The hole draws much of an electron from the slab, although its species has no bond to the surface. That state may be weak in a spectrum, whose main line would then lie higher.", "binding_energy_eV": {"r²SCAN": 286.53, "RPBE": 286.34, "PBEsol": 286.37}, "shifts": [{"from": "free NEt3's C bonded to 3 H and C", "eV": {"r²SCAN": -0.36, "RPBE": -0.63, "PBEsol": -0.46}, "initial-state_part_in_r²SCAN_eV": 1.19, "final-state_part_in_r²SCAN_eV": -1.55}], "in_r²SCAN": {"bader_charge_without_and_with_the_hole_e": [-0.03, -1.2], "species'_gain_of_bader_electrons_with_the_hole": 0.61, "correction_for_the_hole's_images_already_included_eV": 0.0}}, {"line": "O 1s", "atom": "O4", "which_is": "surface O bonded to 3 Ti", "atoms_like_it_with_itself": 1, "bond_lengths_ang": {"Ti": [2.03, 2.03, 2.03]}, "hydrogen_bonds": ["accepted from N, 1.47 Å from the H"], "height_over_the_clean_face's_outermost_heavy_atom_ang": -0.1, "doubt": "With a hole in every cell the work function is under 2 eV, so the species probably draws too many electrons. In one such test, putting the holes twice as far apart cut those by 30%, and the line by 0.11 eV.", "binding_energy_eV": {"r²SCAN": 530.48, "RPBE": 530.34, "PBEsol": 530.55}, "in_r²SCAN": {"bader_charge_without_and_with_the_hole_e": [-1.28, -0.83], "correction_for_the_hole's_images_already_included_eV": -0.01}}], "agreement_of_the_functionals": {"shifts_whose_sign_they_agree_on": 3, "shifts_whose_sign_they_disagree_on": 0, "other_shifts_within_0.1_eV_of_zero_in_one_or_more": 1, "their_mean_span": "0.26 eV, or 13% of the shifts' mean size"}, "clean_face's_top_atoms'_binding_energies_in_r²SCAN_eV": ["O bonded to H and 3 Ti, 0.0 Å deep: 532.67", "N bonded to 6 Ti, 2.3 Å deep: 397.35", "O bonded to 3 Ti, 0.1 Å deep: 530.14"], "structure": {"about": "In Å, with z along the outward normal. The atoms with lines are numbered, and the rest of the species and the slab's nearest atoms follow.", "cell_ang": [[10.347, 0.0, 0.0], [-5.174, 8.961, 0.0], [0.0, 0.0, 24.0]], "atoms": ["N1 0.00 0.00 0.00", "C2 -0.14 1.43 0.43", "C3 1.12 2.26 0.27", "O4 0.00 0.00 -2.57", "H 0.00 0.00 -1.10", "C -2.51 -0.16 0.27", "C -1.17 -0.83 0.44", "C 1.31 -0.59 0.43", "C 1.40 -2.10 0.27", "H -2.68 0.62 1.01", "H -3.28 -0.92 0.39", "H -2.63 0.27 -0.73", "H -0.99 -1.11 1.48", "H -1.13 -1.74 -0.18", "H -0.47 1.42 1.48", "H -0.94 1.85 -0.18", "H 1.88 2.02 1.02", "H 0.84 3.31 0.39", "H 1.55 2.14 -0.73", "H 1.46 -0.30 1.48", "H 2.07 -0.11 -0.18", "H 2.44 -2.38 0.39", "H 1.08 -2.41 -0.72", "H 0.81 -2.63 1.02", "Ti 0.88 -1.50 -3.62", "Ti -1.74 0.01 -3.62", "Ti 0.87 1.52 -3.62", "O 2.58 1.49 -2.60", "O 0.00 -2.97 -2.60", "O -2.58 1.50 -2.59", "O 0.00 2.98 -2.60", "O -2.58 -1.49 -2.60", "O 2.58 -1.48 -2.60", "H 2.58 -4.49 -1.54", "H 2.60 4.48 -1.54", "H 5.17 0.01 -1.54", "N -0.86 -1.48 -4.83", "N 1.72 0.01 -4.83", "N -0.85 1.50 -4.83", "O 2.59 -4.47 -2.50", "O 2.59 4.48 -2.50", "O 5.18 0.01 -2.50", "Ti 0.01 0.01 -6.03", "Ti -1.68 -2.91 -3.64", "Ti -1.68 2.92 -3.64", "Ti 3.37 0.01 -3.64", "Ti 0.78 -4.47 -3.64", "Ti 3.49 2.92 -3.64"]}, "run_times": ["the ground state of a slab in VASP, in PBEsol and then RPBE and then r²SCAN (134 atoms): 3,260 s on 16 vCPUs (AMD EPYC).", "a core hole of a slab in VASP, in PBEsol and then RPBE and then r²SCAN, 4 runs (134 atoms): 2,601 to 3,961 s each on 16 vCPUs (AMD EPYC, Intel Xeon)."]}